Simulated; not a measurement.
{"formula": "Ra4Mo3O10", "space_group": "Immm", "property": "band gap", "method": {"name": "HSE06, without phonons or spin–orbit coupling", "program": "dft", "known_error": "In our tests HSE06 left no gap in two magnets that are measured to have one of about 1 eV or more."}, "notes": ["The calculation keeps the crystal's symmetry, so it could miss a gap that needs orbitals or charges to order, or atoms to pair.", "Spin–orbit coupling, which is left out, can open a gap in a partly filled 4d or 5d shell.", "An atomic sphere holds only a third to three quarters of a 4d or 5d ion's spin.", "The remaining notes are on the crystal's structure and ground state.", "Nearly all the compounds of Ra from which the hull is built are copies of like elements' compounds, so a missing competing phase is likelier than usual.", "r²SCAN+U can choose the wrong magnetic order, or give one to a crystal that really has none.", "With a U, an order of the d orbitals can distort a crystal far more than it really does."], "caution": "Some of these results are doubtful; see the notes after them.", "values": {"band_gap_eV": 0.0, "sizes_of_the_largest_moments_within_atomic_spheres_μB": {"Mo": 1.1}}, "structure": {"cell": {"a": 4.122, "b": 4.181, "c": 30.151}, "sites": [["Ra", "4i", 0, 0, 0.2982], ["Ra", "4i", 0, 0, 0.4319], ["Mo", "2a", 0, 0, 0], ["Mo", "4i", 0, 0, 0.1366], ["O", "2b", 0, 0.5, 0.5], ["O", "2d", 0.5, 0, 0.5], ["O", "4i", 0, 0, 0.0647], ["O", "4i", 0, 0, 0.2038], ["O", "4j", 0.5, 0, 0.1357], ["O", "4j", 0.5, 0, 0.3638]], "relaxed_in": "r²SCAN+U (U = 2.7 eV on Mo)", "starting_structure": "a guess, made by putting other elements into another crystal's structure, with its cell estimated from like compounds, by learned potentials and a fit to DFT's volumes"}, "ground_state": {"method": "r²SCAN+U", "program": "dft", "energy_above_hull_meV_per_atom": 22, "band_gap_eV": 0.0, "band_gap_with_spin_orbit_eV": 0.0, "magnetic_order": "antiferromagnetic"}, "notes_on_the_results": {"notes": ["Those differ slightly, which adds to the error of any difference between the runs, and can by itself fail a check.", "The moments change markedly in HSE06: one on Mo is 0.75 μB and has turned over, against 0.87 μB in r²SCAN+U.", "The remaining notes are on the crystal's structure and ground state.", "The crystal's structure is within 0.1 Å of space group I4/mmm.", "The crystal's relaxation began in space group I4/mmm with 17 atoms in the primitive cell, and didn't keep that symmetry.", "The crystal comes out as a metal with its U, which suits insulators: a U favours moments, and an order of charges or orbitals that would open a gap can be missed."]}, "run_times": {"this_property": ["HSE06 single point with band energies (34 atoms, 10 k-points, bands at 3 k-points, spin-polarised): 19 min on 32 vCPUs (Intel Xeon).", "PBEsol+U single point, 8 runs (34 atoms, 10 k-points, spin-polarised): 47 s to 13 min each on 4 vCPUs (Intel Xeon), summing to 31 min.", "PBEsol+U search for the lowest filling of the orbitals (34 atoms, 10 k-points, spin-polarised, light settings): 4.3 min on 16 vCPUs (Intel Xeon).", "HSE06 single point with band energies (34 atoms, 10 k-points, bands at 3 k-points, spin-polarised): 64 s on 32 vCPUs (Intel Xeon).", "Together these used 14 vCPU-hours."]}}